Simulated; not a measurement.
{"formula": "Ba2La3Se6", "space_group": "C2/m", "property": "Bader charges", "method": {"name": "r²SCAN+rVV10, with Bader's analysis of the density", "program": "our DFT code", "known_error": "In our tests on over 100 crystals, our DFT code's and VASP's mean charges of an element differed by 0.01 e in the median, and by about 0.3 e at most, in perchlorates, where our DFT code's match a calculation with all the electrons."}, "notes": ["A Bader charge is not an oxidation state: in a salt it's usually smaller, and in an alloy it also counts how the atoms share the space.", "Our own script averages the atoms' charges, and gives any maximum of the density on a bond between two like atoms of a non-metal or metalloid to those atoms.", "Electrons between the atoms, as in an electride, count as an atom's unless the density has a maximum there."], "structure": {"cell": {"a": 7.594, "b": 13.129, "c": 7.919, "beta": 108.43}, "sites": [["Ba", "4g", 0, 0.1677, 0], ["La", "2c", 0, 0, 0.5], ["La", "4h", 0, 0.3361, 0.5], ["Se", "4i", 0.2551, 0, 0.2735], ["Se", "8j", 0.2387, 0.1683, 0.7223]], "relaxed_in": "r²SCAN+rVV10", "starting_structure": "a calculated one from the Alexandria database"}, "values": {"mean_charges_e": {"Ba": 1.4, "La": 1.78, "Se": -1.36}, "mean_basin_volumes_Å3": {"Ba": 28.7, "La": 22.8, "Se": 40.6}}, "ground_state": {"method": "r²SCAN+rVV10", "program": "our DFT code", "energy_above_hull_meV_per_atom": 62, "magnetic_order": "none"}, "run_times": {"this_property": ["Our DFT code, r²SCAN+rVV10 single point with Bader charges (11 atoms, 256 k-points): 26 s on 16 vCPUs (AMD EPYC)."]}}